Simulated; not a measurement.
{"formula": "Ca2CdAsP", "space_group": "Cmc2_1", "property": "Bader charges", "method": {"name": "r²SCAN+rVV10, with Bader's analysis of the density", "program": "our DFT code", "known_error": "In our tests on over 100 crystals, our DFT code's and VASP's mean charges of an element differed by 0.01 e in the median, and by about 0.3 e at most, in perchlorates, where our DFT code's match a calculation with all the electrons."}, "notes": ["A Bader charge is not an oxidation state: in a salt it's usually smaller, and in an alloy it also counts how the atoms share the space.", "Our own script averages the atoms' charges, and gives any maximum of the density on a bond between two like atoms of a non-metal or metalloid to those atoms.", "The remaining notes are on the crystal's structure and ground state.", "The gap in r²SCAN+rVV10 is typically 20 to 30% too narrow, by our tests."], "structure": {"cell": {"a": 4.227, "b": 16.02, "c": 7.188}, "sites": [["Ca", "4a", 0, 0.0369, 0], ["Ca", "4a", 0, 0.2047, 0.3569], ["Cd", "4a", 0, 0.4009, 0.1644], ["As", "4a", 0, 0.4342, 0.7902], ["P", "4a", 0, 0.1797, 0.763]], "relaxed_in": "r²SCAN+rVV10", "starting_structure": "a calculated one, made by putting other elements into a structure from the Materials Project or the Crystallography Open Database and relaxing it with the learned potential PET-OMat"}, "values": {"mean_charges_e": {"Ca": 1.43, "Cd": 0.29, "As": -1.6, "P": -1.56}, "mean_basin_volumes_Å3": {"Ca": 14.6, "Cd": 21.4, "As": 35.6, "P": 35.5}}, "ground_state": {"method": "r²SCAN+rVV10", "program": "our DFT code", "energy_above_hull_meV_per_atom": 0, "magnetic_order": "none"}, "run_times": {"this_property": ["Our DFT code, r²SCAN+rVV10 single point with Bader charges (10 atoms, 162 k-points): 47 s on 4 vCPUs (Intel Xeon)."]}}